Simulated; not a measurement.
{"formula": "LaFe2GeSi", "space_group": "I4mm", "property": "magnetic moments under pressure", "method": {"name": "r²SCAN, from cells of slightly less and more volume with the shape and atoms relaxed, at 0 K", "program": "dft", "known_error": "In our tests of r²SCAN on three strongly magnetic metals, the net moment's fall with pressure was within 12% of the measured one in two of them, but three times too small in YFe₂, and in 29 crystals whose d ln m/d ln V was 1 or more, another meta-GGA found no magnetic order in half, and typically differed by a factor of two in the rest."}, "notes": ["The remaining notes are on the crystal's structure and ground state.", "r²SCAN puts the magnetic metals Cr, Fe and Co too low in energy beside many of their compounds, so one that has been made can seem unstable, most of all where that element is among its competing phases.", "r²SCAN can give a metal moments that are too large, or that the real one lacks, and can choose the wrong order."], "structure": {"cell": {"a": 4.055, "c": 10.778}, "sites": [["La", "2a", 0, 0, 0], ["Fe", "4b", 0, 0.5, 0.244], ["Ge", "2a", 0, 0, 0.3791], ["Si", "2a", 0, 0, 0.6214]], "relaxed_in": "r²SCAN", "starting_structure": "a guess, made by putting other elements into a known structure and scaling its cell"}, "values": {"log_moment_slope_with_log_volume": 0.69, "hydrostatic_bulk_modulus_GPa": 103}, "ground_state": {"method": "r²SCAN", "program": "dft", "energy_above_hull_meV_per_atom": 72, "magnetic_order": "ferromagnetic"}, "notes_on_the_results": {"notes": ["With 2% less and more volume (steps of 0.02 in ln V), and the shape and atoms relaxed, in the same magnetic order, the pressure changes by +2.16 and −1.98 GPa, which is a bulk modulus of 103 GPa. Each 1% of volume changes a by 0.33% and c by 0.35%.", "The integral of the spin density's size, which is 1.25 μB per atom, changes by −1.40% when squeezed and by +1.34% when stretched, so d ln m/d ln V is 0.69. The net moment changes by −0.070 and +0.071 μB per formula unit."]}, "run_times": {"this_property": ["r²SCAN relaxation in a fixed cell, 5 runs (5 atoms, 972 k-points, spin-polarised): from 14 s (1 step) to 29 s (3 steps) on 16 vCPUs, summing to 95 s."]}}